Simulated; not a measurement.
{"formula": "CaV5O7", "space_group": "P2_1/c", "property": "band gap", "method": {"name": "HSE06, without phonons or spin–orbit coupling", "program": "dft", "known_error": "In our tests on seven magnetic oxides of Ti or V, HSE06's gap was 0.9 to 2.2 eV wider than the measured one."}, "notes": ["Those differ slightly, which adds to the error of any difference between the runs, and can by itself fail a check.", "HSE06 can hold up moments and open a false gap in a compound that is really a metal, as many with one d electron or a mixed valence are.", "Coordinates of k are in the reciprocal axes of the conventional cell.", "The remaining notes are on the crystal's structure and ground state.", "r²SCAN+U can choose the wrong magnetic order, or give one to a crystal that really has none.", "With a U, an order of the d orbitals can distort a crystal far more than it really does."], "caution": "The crystal's structure or ground state is in some doubt; see the notes after the results.", "structure": {"cell": {"a": 5.256, "b": 17.794, "c": 6.066, "beta": 107.5}, "sites": [["Ca", "4e", 0.0778, 0.2497, 0.14], ["V", "4e", 0.041, 0.0739, 0.3832], ["V", "4e", 0.047, 0.0735, 0.8862], ["V", "4e", 0.4179, 0.6484, 0.4828], ["V", "4e", 0.4233, 0.6526, 0.9841], ["V", "4e", 0.4991, 0.001, 0.7495], ["O", "4e", 0.1591, 0.6725, 0.1683], ["O", "4e", 0.16, 0.6711, 0.6745], ["O", "4e", 0.2337, 0.5373, 0.4342], ["O", "4e", 0.2338, 0.5378, 0.934], ["O", "4e", 0.32, 0.109, 0.7029], ["O", "4e", 0.3244, 0.1081, 0.2105], ["O", "4e", 0.4237, 0.2499, 0.9817]], "relaxed_in": "r²SCAN+U (U = 1 eV on V)", "starting_structure": "a calculated one from the Materials Project"}, "values": {"band_gap_eV": 0.92, "gap_type": "indirect", "valence_top_at": "Γ", "conduction_bottom_at": "zone-boundary point k = (0, 0, 0.5)", "least_direct_gap_eV": 0.96, "least_direct_gap_at": "zone-boundary point k = (0, 0, 0.5)", "sizes_of_the_largest_moments_within_atomic_spheres_μB": {"V": 2.12}}, "ground_state": {"method": "r²SCAN+U", "program": "dft", "energy_above_hull_meV_per_atom": 17, "band_gap_eV": 0.13, "magnetic_order": "antiferromagnetic"}, "notes_on_the_results": {"notes": ["The remaining notes are on the crystal's structure and ground state.", "The crystal's structure is within 0.1 Å of space group P2_1/m.", "The crystal's relaxation began in space group Cm with 26 atoms in the primitive cell, and didn't keep that symmetry."]}, "run_times": {"this_property": ["HSE06 single point with band energies, 2 runs (52 atoms, 12 k-points, spin-polarised): 4.6 min (bands at 6 k-points) and 5.9 min (bands at 8 k-points) on 32 vCPUs (AMD EPYC).", "PBEsol+U single point, 2 runs (52 atoms, 9 k-points, spin-polarised): 27 to 35 s each on 16 vCPUs (AMD EPYC).", "PBEsol+U search for the lowest filling of the orbitals (52 atoms, 9 k-points, spin-polarised, light settings): 3.5 min on 16 vCPUs (AMD EPYC).", "HSE06 single point with band energies (52 atoms, 12 k-points, bands at 6 k-points, spin-polarised): 28 min on 32 vCPUs (AMD EPYC).", "Together these used 22 vCPU-hours."]}}